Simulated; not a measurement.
{"formula": "Mn3Ni12Zn", "space_group": "P4/mmm", "property": "orbital make-up of the electronic states", "method": {"name": "r²SCAN, with Löwdin's projections of the states", "program": "our DFT code", "known_error": "In our tests on 61 crystals, our DFT code and VASP agreed within 0.05 eV on a centre and 1 point on a share nine times in ten, but another choice of orbitals often changes a share by 10 to 60% of itself, and typically moves a centre by 0.1 eV, or by 0.3 for an early metal's d and 0.7 for a metal's p."}, "notes": ["Our DFT code projects the states on free atoms' orbitals, made orthogonal by Löwdin's method, and our own script averages over energy, so counts and shares are approximate.", "A shell's centre is the mean energy of the middle 80% of its filled states, over all its element's atoms, and its marks are the means around their 10% and 90% points. Its count includes its share of the bonds, so a formally empty shell has one too.", "In our tests against measurement (in arXiv:1505.05245 and arXiv:2007.11150), r²SCAN put the d states of Zn and Cd 1.6 to 3.2 eV too high.", "Energies are from the Fermi level, and states are counted down to −12 eV, or −17 for Zn 3d. A shell may have gaps between its marks, so its centre is a mean and needn't be a level. Weight in a distant band can pull a mark far out, and the centre too.", "Densities of states are of both spins, and are converged to about 5%, except beside narrow peaks and in dips. Those at the Fermi level are averaged over about 0.1 eV, so beside a steep edge they take in its tail.", "The rest of the states lies in shells that aren't named, such as most elements' outer s, or in no orbital, as between the atoms. Most metals' empty p shells aren't projected on, so their neighbours' counts and shares take in part of that weight.", "The remaining notes are on the crystal's structure and ground state.", "r²SCAN can give a metal moments that are too large, or that the real one lacks, and can choose the wrong order."], "structure": {"cell": {"a": 3.545, "c": 14.143}, "sites": [["Mn", "1a", 0, 0, 0], ["Mn", "2g", 0, 0, 0.2512], ["Ni", "1c", 0.5, 0.5, 0], ["Ni", "1d", 0.5, 0.5, 0.5], ["Ni", "2h", 0.5, 0.5, 0.2511], ["Ni", "4i", 0, 0.5, 0.1254], ["Ni", "4i", 0, 0.5, 0.3761], ["Zn", "1b", 0, 0, 0.5]], "relaxed_in": "r²SCAN", "starting_structure": "a calculated one from the Alexandria database"}, "values": {"filled_shells": {"Mn 3d": {"electrons_per_atom": 5.7, "centre_eV": -2.5, "lower_mark_eV": -4.5, "upper_mark_eV": -0.7}, "Ni 3d": {"electrons_per_atom": 8.8, "centre_eV": -2.03, "lower_mark_eV": -3.9, "upper_mark_eV": -0.7}, "Zn 3d": {"electrons_per_atom": 10.0, "centre_eV": -7.25, "lower_mark_eV": -7.4, "upper_mark_eV": -6.4}}, "states_at_the_fermi_level_per_eV_per_atom": 0.48, "mean_states_per_eV_per_atom_in_ranges_from_the_fermi_level": {"−1.5 to 0 eV": 1.99, "−0.3 to 0 eV": 0.71, "0 to 0.3 eV": 0.47, "0 to 1.5 eV": 0.39}, "shares_at_the_fermi_level_percent": {"Ni 3d": 73, "Mn 3d": 7, "the rest": 19}, "states_at_the_fermi_level_per_eV_per_atom_of_its_element": {"Mn 3d": 0.19, "Ni 3d": 0.47, "Zn 3d": 0.022}}, "ground_state": {"method": "r²SCAN", "program": "our DFT code", "energy_above_hull_meV_per_atom": 6, "magnetic_order": "ferromagnetic"}, "notes_on_the_results": {"notes": ["Within 1.5 eV of the Fermi level the density of states, per eV and atom and averaged over about 0.1 eV, is highest (2.96) at −0.75 eV. Within 1.5 eV of the Fermi level it is lowest (0.17) at +1.00 eV."]}, "run_times": {"this_property": ["Our DFT code, r²SCAN single point with density of states (16 atoms, 300 k-points, 1,805-point k-mesh for the density of states, spin-polarised): 56 s on 16 vCPUs (AMD EPYC)."]}}